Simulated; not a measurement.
{"formula": "Sr2AlGeAs", "space_group": "P2_1/m", "property": "relaxed structure and formation energy", "method": {"name": "r²SCAN+rVV10", "program": "dft"}, "notes": ["A learned potential took the relaxation's first steps, and DFT finished it. No distortion of lower symmetry was looked for, except any that an order of spins or orbitals brings, so the crystal may be unstable against one.", "The hull is built from a list of measured and predicted phases of these elements, in the same method. Most of those were relaxed by a learned potential and then loosely by DFT, which in a few left the potential's cell as it was.", "A label such as Sr1 counts that element's sites, in the structure's order.", "Our list of phases has no other structure of this formula, so none was compared."], "caution": "Some of these results are doubtful; see the notes after them.", "values": {"formation_energy_eV_per_atom": -0.844, "energy_above_hull_meV_per_atom": 81, "cohesive_energy_eV_per_atom": 3.8, "band_gap_eV": 0.33, "gap_is_direct": false, "least_direct_gap_eV": 0.78, "density_g_per_cm3": 3.96, "volume_Å3_per_atom": 29.33, "magnetic_order": "none", "dimensions_of_bonding": 3, "is_polar": false, "nearest_neighbours_Å": {"Al–As": 2.36, "Al–Ge": 2.53, "Sr–As": 3.0}, "neighbours": {"Sr1": "2 As at 3.03 Å, 1 Al at 3.33 Å and 3 Ge (2 at 3.40 and 1 at 3.59 Å) [1 more Ge at 4.25 Å]", "Sr2": "3 As (1 at 3.00 and 2 at 3.07 Å), 1 Al at 3.41 Å and 2 Ge at 3.48 Å [1 more Ge at 3.97 Å]", "Al": "1 As at 2.36 Å and 2 Ge at 2.53 Å", "Ge": "2 Al at 2.53 Å (115° apart) and 5 Sr (2 at 3.40, 2 at 3.48 and 1 at 3.59 Å) [1 more Sr at 3.97 Å]", "As": "1 Al at 2.36 Å and 5 Sr (1 at 3.00, 2 at 3.03 and 2 at 3.07 Å) [AsAlSr₅ octahedron, angles 85 to 95°]"}, "lowest_mixture_of_other_formulas": [{"formula": "Sr3As2", "space_group": "Pnma", "share_of_atoms": 0.5, "formation_energy_eV_per_atom": -1.357, "structure_is_by_analogy": true}, {"formula": "SrAl2Ge2", "space_group": "P-3m1", "share_of_atoms": 0.5, "formation_energy_eV_per_atom": -0.494, "structure_is_from": "the Materials Project"}], "energy_above_that_mixture_meV_per_atom": 81}, "structure": {"cell": {"a": 7.631, "b": 4.271, "c": 9.416, "beta": 107.11}, "sites": [["Sr", "2e", 0.1755, 0.25, 0.4042], ["Sr", "2e", 0.2329, 0.25, 0.9604], ["Al", "2e", 0.5024, 0.25, 0.7288], ["Ge", "2e", 0.6838, 0.25, 0.3039], ["As", "2e", 0.8252, 0.25, 0.8242]], "relaxed_in": "r²SCAN+rVV10", "before_relaxation": {"source": "a calculated one from the Alexandria database", "space_group": "P2_1/m", "cell": {"a": 7.693, "b": 4.315, "c": 9.483, "beta": 106.95}, "sites": [["Sr", "2e", 0.1788, 0.25, 0.4044], ["Sr", "2e", 0.2348, 0.25, 0.9618], ["Al", "2e", 0.5035, 0.25, 0.7287], ["Ge", "2e", 0.6836, 0.25, 0.3042], ["As", "2e", 0.8273, 0.25, 0.8247]]}}, "notes_on_the_results": {"notes": ["With a gap as narrow as this crystal's, r²SCAN+rVV10 can put the wrong valley lowest, as it does in Ge.", "Through its 2 As, Sr1 shares an edge with 1 Sr, and corners with 6 Sr (Sr–As–Sr 90 to 172°). Through its 3 As, Sr2 shares edges with 3 Sr, and corners with 6 Sr (Sr–As–Sr 88 to 172°). That count leaves out Al and Ge.", "The formation energy is relative to fcc Sr (ferromagnetic in r²SCAN+rVV10, unlike the real metal; the moments lower that metal by about 8 meV per Sr atom), fcc Al, diamond Ge and grey As.", "No moments survive from a start with parallel spins.", "The band gap is indirect, from Γ to a point near k = (0.31, 0.46, −0.22). The least direct gap lies at a point near k = (0.07, 0, 0.01). Here k is in the reciprocal axes of the conventional cell.", "In r²SCAN+rVV10, a gap as narrow as this crystal's is often half the real one, or less."], "on_the_method": {"known_error": "On compounds with a large volume per atom in our tests, it missed measured formation enthalpies by 0.06 eV per atom and volumes by 1.7% on average. Its competing phases and elements may have used any of our builds. Put on one zero, their energies agreed within 0.13 meV per atom in nine of ten, but about one magnetic run in fifty ended in another state."}}, "run_times": {"relaxation_and_ground_state": ["The learned potential PET-MAD, first guess at the structure, which DFT may not use (10 atoms): 9 s on 4 vCPUs (AMD EPYC).", "r²SCAN+rVV10 single point (10 atoms, 32 k-points, spin-polarised): 12 s on 4 vCPUs (Intel Xeon).", "r²SCAN+rVV10 single point (10 atoms, 140 k-points): 5 s on 16 vCPUs (AMD EPYC).", "r²SCAN+rVV10 relaxation (10 atoms, 60 k-points, 5 steps): 6 s on 16 vCPUs (AMD EPYC).", "r²SCAN+rVV10 single point with band energies, 2 runs (10 atoms, 80 k-points): 9 s (bands at 142 k-points) and 10 s (bands at 25 k-points) on 16 vCPUs.", "r²SCAN+rVV10 single point with band energies, 2 runs (10 atoms, 80 k-points, bands at 15 k-points): 16 to 17 s each on 4 vCPUs (Intel Xeon).", "Together these used 12 vCPU-minutes."]}}